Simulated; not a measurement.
{"material": "ZrO2, as a (101) film at 0% biaxial strain", "series": ["ZrO2, in a cell of 32 formula units, as a film at 0% strain: the film's plane changes", "Fluorite oxides, in a cell of 32 formula units, as a (101) film at 0% strain: the host changes", "ZrO2, in a cell of 32 formula units, as a (101) film: the strain changes"], "method": "Plane-wave PAW DFT in our DFT code, with static nuclei, in a neutral periodic cell of 32 formula units, Zr32O64. Structures were searched with the learned potential PET-MAD, which also proposed the steps, and relaxed on r²SCAN+rVV10's forces at the k-point (¼, ¼, ¼). Values in r²SCAN, PBEsol and LDA are each relaxed again in that functional, on its own lattice, and HSE06's are single points on the r²SCAN+rVV10 structures. Energies, gaps and charges are taken on four k-points that include Γ, after a search for lower electronic states, which also tries spin in the main method, and in the others if the gap is narrow. A gap is between the last filled and the first empty level there, a defect's included. The smooth cutoff is centred at 570 eV, or 510 eV in HSE06. The film is a bulk cell with no surfaces, whose plane is held at this strain from the same composition's stress-free polar phase (positive is tensile). It can stretch and shear out of that plane. The polar phase's long axis is a, its polar and spacer layers alternate along b, and its polar axis is c. Space groups are those of the pure oxides. The starting state was tested for a plateau by relaxing its atoms further, towards 0.001 eV/Å, and then its cell if they moved, and any fall of over 0.5 meV per formula unit was kept. The reversed states and any minimum on a route weren't tested so. Coordinations are Hoppe's effective ones, with their weighted bond lengths. Uniform reversal is a climbing elastic band on which the rows of anions along c are held in step, as is the ions' net shift along a and b. The atoms are otherwise free. A barrier is its top over the starting state. That top wasn't tested for a second unstable direction, so a lower way may lie beside it. The polarisation is half the charge that a reversal moves along c, by Berry phases. Those phases, and the images' and the reversed state's energies, are at (¼, ¼, ¼). The steepest slope is the field along c at which the band's own path would run downhill throughout. Nothing is relaxed in a field, so it only estimates the intrinsic coercive field. Real films switch by nuclei and moving walls, at lower fields. The free path holds no atoms, and its barrier depends on the cell's size. It was searched with PET-MAD, on which its way between the saddles rests. The other methods have only the saddle that is highest in the main one.", "known_errors": ["The checks against measurements give mean differences, for r²SCAN+rVV10 unless another method is named. Our marks were set beforehand. A value's is in brackets, and changes between compositions or stresses have to be within 50% of their size, with 80% going the right way.", "The polarisation by the tetragonal route, against spontaneous ones inferred from Y-doped HfO2 films: 12% off on 3 values (mark 20%). This met our marks.", "That polarisation, against √3 times the remanent one of (111) HfO2 films with Ce, Y or Zr: 2.1 times as large on 5 values (mark 20%); the changes are 46% off; 2 of 2 go the right way. This missed our marks. A remanent value counts only the part of a film that is polar and switches.", "The steepest slope of a uniform reversal's energy against its polarisation, on the route where it's least, against the coercive fields along c of (111) HfO2 films with Ce, Y or Zr: 7.7 times as large on 5 values (mark 50%). This missed our marks. Films switch by nuclei and moving walls.", "Barriers have no measured values. Other dopants weren't checked, nor the effects of vacancies or strain.", "VASP's r²SCAN+rVV10 differs by 4% on 22 barriers (of 74 meV per formula unit on average).", "In undoped crystals, on 24 barriers (of 106 meV per formula unit on average), the differences from the RPA are 5% for r²SCAN+rVV10, 7% for r²SCAN, 5% for PBEsol, 9% for LDA and 12% for HSE06.", "The free path is searched twice, the second time harder, and the lower sound one is kept. ", "Our DFT code warns that the Berry phases' mesh is coarse, but 2×2×4 k-points changed 15 polarisations by 0.3% at most.", "Another quasi-random arrangement of the dopants changed 48 uniform barriers by 11% on average, and 37 meV per formula unit at most."], "starting_state": {"r²SCAN+rVV10": {"a_b_c_A": [5.271, 5.061, 5.083], "volume_per_cation_site_A3": 33.89, "by_element": {"Zr": {"coordination": 6.8, "bond_A": 2.147, "bader_charge_e": 2.69}, "O": {"coordination": 3.4, "bond_A": 2.145, "bader_charge_e": -1.35}}, "mean_anion_shifts_from_fluorite_A": {"tetragonal_along_a": 0.358, "polar_along_c": 0.289, "antipolar_along_c": 0.282}, "mean_stress_in_the_plane_GPa": -0.1}, "gap_eV": {"r²SCAN+rVV10": 4.4, "HSE06": 5.52}}, "uniform_reversal": {"by the tetragonal structure": {"motion": "The threefold oxygens go back through their fluorite sites, and the same layers end polar.", "barrier_meV_per_formula_unit": {"r²SCAN+rVV10": 43.5, "r²SCAN": 42.0, "PBEsol": 42.7, "LDA": 40.2, "HSE06": 41.5}, "polarisation_uC_per_cm2": {"r²SCAN+rVV10": 53.8, "r²SCAN": 51.7, "PBEsol": 54.5, "LDA": 56.4}, "steepest_slope_as_a_field_there_and_back_MV_per_cm": {"r²SCAN+rVV10": [11.3, 11.2], "r²SCAN": [11.1, 10.8], "PBEsol": [11.1, 11.0], "LDA": [11.4, 11.3]}, "reversed_state's_energy_meV_per_formula_unit": {"r²SCAN+rVV10": 0.0, "r²SCAN": 0.0, "PBEsol": 0.0, "LDA": 0.0}, "r²SCAN+rVV10": {"tetragonal_minimum": "yes", "polarisation_normal_to_the_film_uC_per_cm2": 38.7, "anions'_mean_travel_against_the_cations_A": 0.577, "effective_charge_of_an_anion_over_that_travel_e": -1.97, "images": {"charge_switched_uC_per_cm2": [0.0, 7.5, 14.5, 21.8, 29.0, 40.1, 53.9, 67.6, 78.4, 85.8, 93.0, 100.1, 107.5], "energy_meV_per_formula_unit": [0.0, 7.2, 23.1, 38.1, 43.5, 36.0, 28.0, 36.0, 43.5, 38.0, 23.0, 7.2, 0.0], "largest_force_left_eV_per_A": 0.04}}, "top": {"r²SCAN+rVV10": {"a_b_c_A": [5.248, 5.061, 5.104], "volume_per_cation_site_A3": 33.89, "by_element": {"Zr": {"coordination": 6.3, "bond_A": 2.134, "bader_charge_e": 2.69}, "O": {"coordination": 3.2, "bond_A": 2.134, "bader_charge_e": -1.35}}, "mean_anion_shifts_from_fluorite_A": {"tetragonal_along_a": 0.306, "polar_along_c": 0.124, "antipolar_along_c": 0.091}, "mean_stress_in_the_plane_GPa": -1.2}, "gap_eV": {"r²SCAN+rVV10": 4.71, "HSE06": 5.85}}}, "with the layers changing roles": {"motion": "The spacer layers turn polar as the polar ones turn into spacers. Halfway is the Pbcn structure, or the tetragonal one where the antipolar shift vanishes.", "barrier_meV_per_formula_unit": {"r²SCAN+rVV10": 75.8, "r²SCAN": 57.3, "PBEsol": 72.0, "HSE06": 47.9}, "HSE06_along_the_band": {"about": "The r²SCAN+rVV10 top is image 6, where the start is 0. HSE06 was run on each inner image whose r²SCAN+rVV10 energy over the start is positive and exceeds 80% of HSE06's at that top, and its highest counts as its top. Its own path wasn't relaxed.", "energy_by_image_meV_per_formula_unit": {"2": 28.3, "3": 44.5, "4": 47.9, "5": 46.0, "6": 44.5, "7": 46.0, "8": 47.9, "9": 44.4, "10": 27.8}}, "another_way": "In r²SCAN+rVV10 this band keeps an antipolar shift halfway, as the Pbcn structure does. A second band to the same state, begun by the tetragonal structure, has a barrier of 43.5 meV per formula unit. So this route's other values aren't for the lowest way to that state.", "polarisation_uC_per_cm2": {"r²SCAN+rVV10": 53.8, "r²SCAN": 51.7, "PBEsol": 54.5, "LDA": 56.4}, "steepest_slope_as_a_field_there_and_back_MV_per_cm": {"r²SCAN+rVV10": [13.1, 13.0], "r²SCAN": [11.2, 11.3], "PBEsol": [12.9, 12.8]}, "reversed_state's_energy_meV_per_formula_unit": {"r²SCAN+rVV10": 0.0, "r²SCAN": 0.0, "PBEsol": 0.0, "LDA": 0.0}, "no_field": "In LDA the band takes another way, or is too irregular for one.", "antipolar_shift_near_halfway_A": {"r²SCAN+rVV10": 0.24, "r²SCAN": 0.27, "PBEsol": 0.24, "LDA": 0.0}, "r²SCAN+rVV10": {"polarisation_normal_to_the_film_uC_per_cm2": 38.7, "anions'_mean_travel_against_the_cations_A": 0.577, "effective_charge_of_an_anion_over_that_travel_e": -1.97, "images": {"charge_switched_uC_per_cm2": [0.0, 10.2, 21.3, 31.4, 39.8, 46.7, 53.7, 60.6, 67.7, 76.3, 86.4, 97.5, 107.5], "energy_meV_per_formula_unit": [0.0, 12.0, 40.7, 64.3, 74.0, 75.9, 75.9, 75.9, 74.0, 63.9, 40.0, 11.6, 0.0], "largest_force_left_eV_per_A": 0.02}}, "top": {"r²SCAN+rVV10": {"a_b_c_A": [5.485, 5.061, 5.169], "angles_deg": [90.0, 86.8, 90.0], "volume_per_cation_site_A3": 35.81, "by_element": {"Zr": {"coordination": 5.9, "bond_A": 2.117, "bader_charge_e": 2.69}, "O": {"coordination": 3.0, "bond_A": 2.12, "bader_charge_e": -1.35}}, "mean_anion_shifts_from_fluorite_A": {"tetragonal_along_a": 0.434, "polar_along_c": 0.0, "antipolar_along_c": 0.245}, "mean_stress_in_the_plane_GPa": 3.4}, "gap_eV": {"r²SCAN+rVV10": 4.93, "HSE06": 6.06}}}, "across the cation planes": {"motion": "The threefold oxygens go on through a plane of cations, by the Pbcm structure. That moves charge the opposite way to the other two routes.", "barrier_meV_per_formula_unit": {"r²SCAN+rVV10": 135.2, "r²SCAN": 148.4, "PBEsol": 140.6, "LDA": 137.5, "HSE06": 170.3}, "polarisation_uC_per_cm2": {"r²SCAN+rVV10": 66.4, "r²SCAN": 67.8, "PBEsol": 66.2, "LDA": 66.1}, "steepest_slope_as_a_field_there_and_back_MV_per_cm": {"r²SCAN+rVV10": [14.1, 14.1], "r²SCAN": [15.0, 15.0], "PBEsol": [14.8, 14.8], "LDA": [15.0, 15.0]}, "reversed_state's_energy_meV_per_formula_unit": {"r²SCAN+rVV10": 0.0, "r²SCAN": 0.0, "PBEsol": 0.0, "LDA": 0.0}, "r²SCAN+rVV10": {"polarisation_normal_to_the_film_uC_per_cm2": 47.8, "anions'_mean_travel_against_the_cations_A": 0.694, "effective_charge_of_an_anion_over_that_travel_e": -2.02, "images": {"charge_switched_uC_per_cm2": [0.0, 8.4, 19.5, 33.6, 49.4, 66.4, 83.4, 99.2, 113.3, 124.4, 132.7], "energy_meV_per_formula_unit": [0.0, 8.7, 36.1, 77.9, 118.0, 135.0, 117.9, 77.8, 36.1, 8.7, 0.0], "largest_force_left_eV_per_A": 0.04}}, "top": {"r²SCAN+rVV10": {"a_b_c_A": [5.295, 5.061, 4.98], "angles_deg": [90.0, 90.8, 90.0], "volume_per_cation_site_A3": 33.36, "by_element": {"Zr": {"coordination": 6.1, "bond_A": 2.132, "bader_charge_e": 2.68}, "O": {"coordination": 3.0, "bond_A": 2.118, "bader_charge_e": -1.34}}, "mean_anion_shifts_from_fluorite_A": {"tetragonal_along_a": 0.368, "polar_along_c": 0.623, "antipolar_along_c": 0.622}, "mean_stress_in_the_plane_GPa": 3.3}, "gap_eV": {"r²SCAN+rVV10": 4.5, "HSE06": 5.51}}}}, "easiest_uniform_route": {"r²SCAN+rVV10": "by the tetragonal structure or with the layers changing roles (within 2 meV)", "note": "r²SCAN+rVV10 counts the second band with the layers changing roles. The other methods have only the first bands."}, "lowest_free_path_found": {"search": "PET-MAD relaxed 14 paths, towards 3 reversed states. The one that was kept, by its r²SCAN+rVV10 top, began as the route by the tetragonal structure, taken as a moving front. It has 2 high summits in PET-MAD, of which r²SCAN+rVV10 refined 1. No path began from the second, lower band with the layers changing roles, which might have led to a lower one.", "barrier_meV_per_formula_unit": {"r²SCAN+rVV10": 43.5, "r²SCAN": 42.0, "PBEsol": 42.7, "LDA": 39.7, "HSE06": 41.3}, "note": "Its rows of oxygen are in step at its top, as at a saddle of uniform reversal, though a single atom can lead the motion there.", "r²SCAN+rVV10": {"barrier_eV_per_cell": 1.39, "rows_of_oxygen_at_the_top": {"under a fifth of the way": 0, "on their way": 8, "over four fifths of the way": 0}}, "top": {"r²SCAN+rVV10": {"a_b_c_A": [5.25, 5.061, 5.104], "volume_per_cation_site_A3": 33.9, "by_element": {"Zr": {"coordination": 6.3, "bond_A": 2.134, "bader_charge_e": 2.69}, "O": {"coordination": 3.2, "bond_A": 2.134, "bader_charge_e": -1.35}}, "mean_anion_shifts_from_fluorite_A": {"tetragonal_along_a": 0.306, "polar_along_c": 0.124, "antipolar_along_c": 0.092}, "mean_stress_in_the_plane_GPa": -1.2}, "gap_eV": {"r²SCAN+rVV10": 4.72, "HSE06": 5.85}}}, "changes": {"from": "ZrO2, stress-free", "the barrier to uniform reversal by the tetragonal structure, in meV per formula unit": {"r²SCAN+rVV10": 1.3, "r²SCAN": 1.2, "PBEsol": 1.2, "LDA": 1.2, "HSE06": 0.4, "methods_agree_on_the_sign": "too close to tell"}, "the barrier to uniform reversal with the layers changing roles, in meV per formula unit": {"r²SCAN+rVV10": -33.3, "r²SCAN": -21.9, "PBEsol": -36.0, "HSE06": -11.6, "methods_agree_on_the_sign": "yes among these, but there is no value in LDA", "note": "The other case's record lists a doubt on this."}, "the barrier to uniform reversal across the cation planes, in meV per formula unit": {"r²SCAN+rVV10": 6.1, "r²SCAN": 6.0, "PBEsol": 5.8, "LDA": 6.8, "HSE06": 6.5, "methods_agree_on_the_sign": "yes"}, "the barrier on the lowest free path found, in meV per formula unit": {"r²SCAN+rVV10": 1.3, "r²SCAN": 1.2, "PBEsol": 1.1, "LDA": 1.4, "HSE06": 0.4, "methods_agree_on_the_sign": "too close to tell"}, "the polarisation that reverses by the tetragonal structure, in μC/cm²": {"r²SCAN+rVV10": 0.1, "r²SCAN": 0.0, "PBEsol": 0.0, "LDA": 0.0, "methods_agree_on_the_sign": "too close to tell"}, "the polarisation that reverses across the cation planes, in μC/cm²": {"r²SCAN+rVV10": -0.1, "r²SCAN": 0.0, "PBEsol": 0.0, "LDA": 0.0, "methods_agree_on_the_sign": "too close to tell"}}, "r²SCAN+rVV10_structure_at_the_top_by_the_tetragonal_structure": {"cell_A": [[10.496, -0.007, 0.042], [0.0, 10.122, 0.0], [-0.045, -0.007, 10.208]], "fractional_positions": {"Zr": "0.0065 0.0032 0.0108; 0.0065 0.0032 0.5108; 0.9936 0.2473 0.2609; 0.9936 0.2473 0.7609; 0.0065 0.5032 0.0108; 0.0065 0.5032 0.5108; 0.9936 0.7472 0.2609; 0.9936 0.7472 0.7609; 0.2434 0.0031 0.2608; 0.2434 0.0031 0.7608; 0.2565 0.2472 0.0108; 0.2565 0.2472 0.5108; 0.2434 0.5031 0.2608; 0.2434 0.5031 0.7608; 0.2565 0.7472 0.0108; 0.2565 0.7472 0.5108; 0.5065 0.0033 0.0108; 0.5065 0.0033 0.5108; 0.4936 0.2473 0.2610; 0.4936 0.2473 0.7610; 0.5065 0.5033 0.0108; 0.5065 0.5033 0.5108; 0.4936 0.7473 0.2610; 0.4936 0.7473 0.7610; 0.7434 0.0031 0.2607; 0.7434 0.0031 0.7607; 0.7565 0.2471 0.0107; 0.7565 0.2471 0.5107; 0.7434 0.5031 0.2607; 0.7434 0.5031 0.7607; 0.7565 0.7471 0.0107; 0.7565 0.7471 0.5107", "O": "0.1468 0.1329 0.1389; 0.1033 0.1328 0.3889; 0.1468 0.1329 0.6389; 0.1033 0.1328 0.8889; 0.0885 0.3883 0.1566; 0.1614 0.3882 0.4067; 0.0885 0.3883 0.6566; 0.1614 0.3882 0.9067; 0.1468 0.6329 0.1389; 0.1033 0.6329 0.3889; 0.1468 0.6329 0.6389; 0.1033 0.6329 0.8889; 0.0885 0.8882 0.1566; 0.1614 0.8882 0.4066; 0.0885 0.8882 0.6566; 0.1614 0.8882 0.9066; 0.3968 0.1170 0.1394; 0.3533 0.1169 0.3894; 0.3968 0.1170 0.6394; 0.3533 0.1169 0.8894; 0.3384 0.3616 0.1572; 0.4115 0.3616 0.4071; 0.3384 0.3616 0.6572; 0.4115 0.3616 0.9071; 0.3968 0.6170 0.1394; 0.3533 0.6169 0.3894; 0.3968 0.6170 0.6394; 0.3533 0.6169 0.8894; 0.3384 0.8616 0.1572; 0.4115 0.8616 0.4072; 0.3384 0.8616 0.6572; 0.4115 0.8616 0.9072; 0.6468 0.1329 0.1389; 0.6033 0.1328 0.3889; 0.6468 0.1329 0.6389; 0.6033 0.1328 0.8889; 0.5885 0.3882 0.1566; 0.6614 0.3881 0.4066; 0.5885 0.3882 0.6566; 0.6614 0.3881 0.9066; 0.6468 0.6329 0.1389; 0.6033 0.6328 0.3889; 0.6468 0.6329 0.6389; 0.6033 0.6328 0.8889; 0.5885 0.8882 0.1566; 0.6614 0.8881 0.4066; 0.5885 0.8882 0.6566; 0.6614 0.8881 0.9066; 0.8968 0.1170 0.1392; 0.8533 0.1169 0.3893; 0.8968 0.1170 0.6392; 0.8533 0.1169 0.8893; 0.8385 0.3616 0.1570; 0.9115 0.3616 0.4070; 0.8385 0.3616 0.6570; 0.9115 0.3616 0.9070; 0.8968 0.6170 0.1392; 0.8533 0.6169 0.3892; 0.8968 0.6170 0.6392; 0.8533 0.6169 0.8892; 0.8385 0.8616 0.1570; 0.9115 0.8616 0.4070; 0.8385 0.8616 0.6570; 0.9115 0.8616 0.9070"}}, "notes_on_the_results": {"doubts": ["In LDA the band with the layers changing roles settled on another way than in r²SCAN+rVV10, so its top (40.2 meV per formula unit) isn't counted as this route's barrier."]}, "run_times": ["tighter r²SCAN+rVV10 relaxations of the phases in our DFT code, 6 runs (96 atoms): 41 to 58 s each on 8 vCPUs (AMD EPYC, AMD EPYC 9755).", "one route's r²SCAN+rVV10 relaxations and elastic bands in our DFT code, with starts and steps from PET-MAD, 4 runs (96 atoms): 464 to 640 s each on 8 vCPUs (AMD EPYC 9755).", "a search for paths with PET-MAD, and its r²SCAN+rVV10 saddles in our DFT code, 2 runs (96 atoms): 765 to 1,618 s each on 16 vCPUs (AMD EPYC 9755, Intel Xeon 6975P-C).", "r²SCAN+rVV10 single points in our DFT code, with a search for lower electronic states and Bader charges (96 atoms): 1,097 s on 8 vCPUs (AMD EPYC).", "the phases, bands and saddle relaxed again in r²SCAN, in our DFT code, with steps from PET-MAD, 2 runs (96 atoms): 164 to 1,327 s each on 8 vCPUs (AMD EPYC 9755, Intel Xeon).", "tighter r²SCAN relaxations of the phases in our DFT code, 2 runs (96 atoms): 43 to 148 s each on 8 vCPUs (AMD EPYC, AMD EPYC 9755).", "r²SCAN single points in our DFT code, with a search for lower electronic states (96 atoms): 465 s on 8 vCPUs (AMD EPYC).", "the phases, bands and saddle relaxed again in PBEsol, in our DFT code, with steps from PET-MAD, 2 runs (96 atoms): 111 to 831 s each on 8 vCPUs (AMD EPYC 9755, Intel Xeon).", "tighter PBEsol relaxations of the phases in our DFT code, 2 runs (96 atoms): 31 to 110 s each on 8 vCPUs (AMD EPYC, AMD EPYC 9755).", "PBEsol single points in our DFT code, with a search for lower electronic states (96 atoms): 120 s on 8 vCPUs (AMD EPYC).", "the phases, bands and saddle relaxed again in LDA, in our DFT code, with steps from PET-MAD, 2 runs (96 atoms): 53 to 1,487 s each on 8 vCPUs (AMD EPYC, AMD EPYC 9755).", "tighter LDA relaxations of the phases in our DFT code, 2 runs (96 atoms): 24 to 118 s each on 8 vCPUs (AMD EPYC, AMD EPYC 9755).", "LDA single points in our DFT code, with a search for lower electronic states (96 atoms): 292 s on 8 vCPUs (Intel Xeon).", "HSE06 single points in our DFT code, with a search for lower electronic states, 3 runs (96 atoms): 49 to 57 s each on one H100.", "r²SCAN+rVV10 single points in our DFT code, with a search for lower electronic states and Berry phases (96 atoms): 1,645 s on 8 vCPUs (AMD EPYC 9755).", "r²SCAN single points in our DFT code, with a search for lower electronic states and Berry phases (96 atoms): 1,832 s on 8 vCPUs (AMD EPYC 9755).", "PBEsol single points in our DFT code, with a search for lower electronic states and Berry phases (96 atoms): 551 s on 8 vCPUs (AMD EPYC 9755).", "LDA single points in our DFT code, with a search for lower electronic states and Berry phases (96 atoms): 368 s on 8 vCPUs (AMD EPYC 9755).", "r²SCAN+rVV10 single points in our DFT code, with a search for lower electronic states (96 atoms): 142 s on 8 vCPUs (AMD EPYC 9755)."]}